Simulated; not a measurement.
{"formula": "Zr2PdAs2", "space_group": "P6_3/mmc", "property": "relaxed structure and formation energy", "method": {"name": "r²SCAN", "program": "dft", "known_error": "On compounds other than oxides and halides in our tests, it missed measured formation enthalpies by 0.06 eV per atom and volumes by 1.6% on average. Its competing phases and elements may have used any of our builds. Put on one zero, their energies agreed within 0.13 meV per atom in nine of ten, but about one magnetic run in fifty ended in another state."}, "notes": ["A learned potential took the relaxation's first steps, and DFT finished it. No distortion of lower symmetry was looked for, except any that an order of spins or orbitals brings, so the crystal may be unstable against one.", "The hull is built from a list of measured and predicted phases of these elements, in the same method. Most of those were relaxed by a learned potential and then loosely by DFT, which in a few left the potential's cell as it was.", "In our tests the cohesive energies of 22 transition metals missed by 0.4 eV per atom on average, and a compound carries its elements' errors in proportion.", "The states at the Fermi level are averaged over about 0.1 eV.", "A label such as As1 counts that element's sites, in the structure's order.", "Our list of phases has no other structure of this formula, so none was compared."], "values": {"formation_energy_eV_per_atom": -1.074, "energy_above_hull_meV_per_atom": 78, "cohesive_energy_eV_per_atom": 5.32, "band_gap_eV": 0.0, "states_at_fermi_level_per_eV_per_atom": 0.15, "unenhanced_sommerfeld_coefficient_mJ_per_K2_per_mol_of_atoms": 0.35, "density_g_per_cm3": 7.71, "volume_Å3_per_atom": 18.89, "magnetic_order": "none", "dimensions_of_bonding": 3, "is_polar": false, "nearest_neighbours_Å": {"Pd–As": 2.36, "Zr–As": 2.74}, "neighbours": {"Zr": "6 As (3 at 2.74 and 3 at 3.01 Å), 3 Pd at 3.01 Å and 4 Zr (3 at 3.66 and 1 at 3.73 Å) [ZrAs₆ octahedron, angles 86 to 96°]", "Pd": "5 As (3 at 2.36 and 2 at 3.26 Å) and 6 Zr at 3.01 Å [PdAs₃ trigonal plane]", "As1": "6 Zr at 2.74 Å and 2 Pd at 3.26 Å", "As2": "3 Pd at 2.36 Å and 6 Zr at 3.01 Å"}, "lowest_mixture_of_other_formulas": [{"formula": "ZrAs", "space_group": "P6_3/mmc", "share_of_atoms": 0.571, "formation_energy_eV_per_atom": -1.332, "structure_is_from": "the Materials Project"}, {"formula": "Zr3Pd4As4", "space_group": "Pm", "share_of_atoms": 0.314, "formation_energy_eV_per_atom": -0.934, "structure_is_from": "OQMD"}, {"formula": "ZrPd3", "space_group": "P6_3/mmc", "share_of_atoms": 0.114, "formation_energy_eV_per_atom": -0.847, "structure_is_from": "the Materials Project"}], "energy_above_that_mixture_meV_per_atom": 78}, "structure": {"cell": {"a": 4.089, "c": 13.042}, "sites": [["Zr", "4f", "1/3", "2/3", 0.6072], ["Pd", "2b", 0, 0, 0.25], ["As", "2a", 0, 0, 0], ["As", "2c", "1/3", "2/3", 0.25]], "relaxed_in": "r²SCAN", "before_relaxation": {"source": "a calculated one from the Alexandria database", "space_group": "P6_3/mmc", "cell": {"a": 4.126, "c": 13.012}, "sites": [["Zr", "4f", "1/3", "2/3", 0.6068], ["Pd", "2b", 0, 0, 0.25], ["As", "2a", 0, 0, 0], ["As", "2c", "1/3", "2/3", 0.25]]}}, "notes_on_the_results": {"notes": ["Through its 6 As, Zr shares faces with 1 Zr and 3 Pd, edges with 9 Zr, and corners with 9 Zr (Zr–As–Zr 134 to 180°) and 6 Pd. Through its 5 As, Pd shares faces with 6 Zr, and corners with 12 Zr and 8 Pd (Pd–As–Pd 120 to 180°).", "The formation energy is relative to ω-Zr (lower in r²SCAN than its usual form), fcc Pd (ferromagnetic in r²SCAN, unlike the real metal; the moments lower that metal by about 10 meV per Pd atom) and black As (not its usual form).", "The relaxed crystal is itself among the listed phases, one built by analogy with a form of Zr₂NiAs₂.", "No lower state came from starting with parallel spins.", "It has no gap, as the valence and conduction bands overlap, by at least 0.48 eV."]}, "run_times": {"relaxation_and_ground_state": ["The learned potential PET-MAD, first guess at the structure, which DFT may not use (10 atoms): 10 s on 4 vCPUs (Intel Xeon).", "r²SCAN single point, 5 runs (10 atoms): from 8 s (72 k-points, spin-polarised) to 20 s (243 k-points, spin-polarised, light settings) on 4 vCPUs (Intel Xeon), summing to 67 s.", "r²SCAN relaxation (10 atoms, 243 k-points, 5 steps): 19 s on 4 vCPUs (Intel Xeon).", "r²SCAN single point with band energies, 2 runs (10 atoms, 300 k-points): 6 s (bands at 108 k-points) and 19 s (bands at 348 k-points) on 16 vCPUs (AMD EPYC).", "r²SCAN single point with band energies, 2 runs (10 atoms, 300 k-points): 15 s (bands at 12 k-points) and 23 s (bands at 41 k-points) on 4 vCPUs (Intel Xeon).", "Together these used 16 vCPU-minutes."]}}